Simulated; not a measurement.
{"formula": "AcNpPO2", "space_group": "Cmcm", "property": "Bader charges", "method": {"name": "r²SCAN, with Bader's analysis of the density", "program": "our DFT code", "known_error": "In our tests on over 100 crystals, our DFT code's and VASP's mean charges of an element differed by 0.01 e in the median, and by about 0.3 e at most, in perchlorates, where our DFT code's match a calculation with all the electrons."}, "notes": ["A Bader charge is not an oxidation state: in a salt it's usually smaller, and in an alloy it also counts how the atoms share the space.", "Our own script averages the atoms' charges, and gives any maximum of the density on a bond between two like atoms of a non-metal or metalloid to those atoms.", "Electrons between the atoms, as in an electride, count as an atom's unless the density has a maximum there.", "The values leave out spin–orbit coupling.", "The remaining notes are on the crystal's structure and ground state.", "A partly filled 5f shell has several states in r²SCAN, and a calculation can end in one that is up to 0.1 eV per atom above the lowest, with another gap and another ranking of the magnetic orders.", "The ground state's moments on neptunium are the spins alone, without the orbital moments that spin–orbit coupling brings. The real moments on neptunium, and their order, may be quite different, or they may vanish.", "DFT can miss strong correlation in the 5f bands of neptunium, so the real states at the Fermi level may be quite different.", "Without a U, r²SCAN can turn an insulating oxide or halide with moments into a metal.", "r²SCAN can give a metal moments that are too large, or that the real one lacks, and can choose the wrong order."], "caution": "The crystal's structure or ground state is in some doubt; see the notes after the results.", "values": {"mean_charges_e": {"Ac": 2.21, "Np": 1.98, "P": -1.58, "O": -1.3}, "mean_basin_volumes_Å3": {"Ac": 22.3, "Np": 18.4, "P": 28.1, "O": 13.9}}, "structure": {"cell": {"a": 4.073, "b": 12.299, "c": 7.717}, "sites": [["Ac", "4c", 0, 0.2692, 0.25], ["Np", "4a", 0, 0, 0], ["P", "4c", 0, 0.5382, 0.25], ["O", "8f", 0, 0.1657, 0.5563]], "relaxed_in": "r²SCAN", "starting_structure": "a calculated one from the Alexandria database"}, "ground_state": {"method": "r²SCAN", "program": "our DFT code", "energy_above_hull_meV_per_atom": 6, "magnetic_order": "ferromagnetic", "kind_of_order_is_decided_in_this_method": false}, "notes_on_the_results": {"notes": ["The remaining notes are on the crystal's structure and ground state.", "The magnetic order is undecided, since the lowest states are too close to rank with confidence."]}, "run_times": {"this_property": ["Our DFT code, r²SCAN single point with Bader charges (10 atoms, 576 k-points, spin-polarised): 1.8 min on 16 vCPUs (Intel Xeon)."]}}